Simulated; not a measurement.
{"material": "amorphous Mo₃₈Si₃₁W₁₈Ni₁₃", "nominal_atomic_percent": {"Mo": 38.0, "Ni": 13.0, "Si": 31.0, "W": 18.0}, "how_its_cells_were_made": "The learned potential PET-MAD-S 1.6 cooled 6 melts of about 100 atoms (starting temperature 2500 to 2900 K) at 27 to 32 K/ps, with its pressure corrected to DFT's, to 45% of their starting temperature, and then to 300 K in a few ps. VASP, in r²SCAN at one k-point, without spin, then relaxed each glass's atoms and volume at 0 K. So fast a quench leaves more disorder than a real glass has, and the composition may really crystallise or unmix.", "cell": "Number 3 of 6. One cell's values scatter about the glass's.", "atoms_in_the_cell": {"Mo": 38, "Ni": 13, "Si": 31, "W": 18}, "structure": {"method": "A learned potential's quench, relaxed in r²SCAN by VASP.", "cubic_cell_side_angstrom": 11.256, "positions_angstrom": {"Mo": [[7.0, 4.74, 9.17], [5.93, 8.14, 3.28], [8.19, 9.41, 4.54], [2.95, 9.51, 6.77], [6.71, 11.19, 8.58], [0.59, 6.7, 10.94], [2.18, 10.58, 9.52], [9.43, 5.7, 10.31], [9.36, 0.95, 0.91], [5.1, 5.31, 4.75], [2.79, 3.13, 4.09], [6.7, 0.83, 0.46], [10.04, 4.06, 6.26], [8.84, 7.44, 2.93], [7.65, 0.42, 5.91], [0.02, 1.29, 10.02], [0.73, 2.0, 5.35], [7.55, 3.34, 4.72], [8.57, 9.44, 7.39], [2.9, 6.26, 9.99], [8.09, 0.68, 3.21], [2.84, 6.67, 6.99], [4.33, 8.89, 8.99], [7.19, 4.96, 2.67], [7.41, 7.96, 9.67], [1.45, 0.51, 7.34], [10.76, 0.31, 3.51], [8.83, 10.37, 10.18], [4.69, 1.22, 2.64], [4.46, 3.8, 2.29], [9.99, 9.84, 1.93], [2.64, 5.84, 2.13], [4.88, 7.75, 0.24], [5.7, 2.42, 9.31], [2.63, 2.07, 9.48], [3.61, 0.71, 5.4], [10.85, 8.81, 4.3], [9.58, 3.1, 2.72]], "Ni": [[5.66, 1.68, 6.75], [0.73, 4.1, 10.0], [1.39, 4.36, 6.19], [0.74, 4.27, 1.34], [1.44, 9.81, 2.27], [5.03, 10.11, 1.56], [2.39, 2.16, 1.25], [10.46, 10.88, 5.98], [0.49, 4.81, 3.74], [4.34, 4.48, 8.77], [7.46, 5.16, 6.51], [4.42, 0.18, 10.33], [2.12, 0.72, 3.25]], "Si": [[7.63, 2.77, 7.34], [2.5, 8.52, 11.09], [9.5, 1.81, 5.12], [2.59, 5.53, 4.66], [1.4, 10.55, 4.95], [5.54, 4.07, 6.97], [5.08, 6.19, 2.19], [0.64, 0.5, 1.2], [2.23, 4.54, 8.34], [6.85, 2.57, 2.28], [7.3, 6.58, 4.74], [1.71, 8.07, 8.79], [10.3, 3.26, 0.15], [4.52, 2.26, 0.23], [0.42, 6.33, 5.55], [6.11, 10.66, 3.74], [4.16, 0.36, 8.01], [6.05, 9.88, 10.64], [4.51, 7.84, 5.46], [3.31, 8.32, 2.09], [8.72, 6.22, 8.05], [2.66, 4.1, 0.09], [10.87, 10.44, 8.52], [5.17, 2.66, 4.73], [8.21, 1.62, 9.85], [5.26, 6.56, 9.15], [3.08, 11.17, 1.13], [0.54, 2.84, 7.88], [9.39, 5.28, 4.15], [0.74, 2.56, 2.82], [9.46, 7.94, 0.33]], "W": [[3.27, 2.77, 6.95], [6.61, 7.65, 7.05], [5.13, 4.87, 0.01], [9.57, 1.15, 7.75], [7.45, 9.31, 1.4], [5.64, 10.01, 6.34], [0.09, 5.88, 8.08], [2.04, 7.95, 4.33], [10.24, 8.07, 9.05], [9.81, 5.48, 1.6], [0.39, 7.47, 2.05], [0.17, 9.64, 10.99], [3.76, 9.9, 3.93], [9.57, 3.57, 8.87], [0.45, 8.69, 6.76], [9.4, 7.23, 5.96], [7.27, 6.49, 0.58], [7.76, 3.62, 0.16]]}}, "density": {"method": "The volume that VASP's r²SCAN gave after the learned potential's quench.", "known_error": "Against 31 measured amorphous metals it was 3% high on average, and its root-mean-square error in a change was 9%.", "g_per_cm3": 10.0}, "resistivity": {"method": "Calculated by the Kubo–Greenwood formula, in r²SCAN without spin, by our plane-wave PAW DFT code, at 500 eV on a shifted 3×3×3 mesh. The formula's delta function is broadened to a half-width of 0.1 eV at 1/e of its height. The conductivity is averaged over the axes. The structure is VASP's relaxed one, with no thermal motion, so the temperature enters only by the Fermi function. Spin–orbit coupling, localisation beyond the cell, and a real sample's impurities, voids and surfaces are left out.", "known_error": "It narrowly missed our bar on 93 measured amorphous metals with under 40% of Mn, Fe and Co. It was about 10% low on average, and the root-mean-square error of the logarithm was 26% (32% among films), against 53% for one constant. By a split made afterwards, the 71 that are based on transition metals give 21% against 28%, with 83% of clearly different pairs in the right order, where our bar is 85%. All ten that measure over 300 µΩ cm came out at 0.4 to 0.7 of that. Only one of the 93 held nitrogen, and none was a boride or phosphide of an early transition metal.", "cautions": ["Some of these results are doubtful; see the notes after them."], "at_300_k_microohm_cm": 185.0, "at_other_broadenings_microohm_cm": {"0.05 eV": 196.0, "0.2 eV": 176.0, "0.4 eV": 164.0}, "notes_on_the_results": {"cautions": ["In this cell, the program found no broadening at which the conductivity is level at 300 K.", "Among the checked alloys that were calculated at 100 to 200 µΩ cm, one constant did as well as this method (22%), so a small difference from another such alloy may not be real."]}}, "density_of_states": {"method": "Our sums over the same levels, in r²SCAN without spin, by our plane-wave PAW DFT code, each broadened by exp(−x²/s²) with s = 0.15 eV, and counting both spins.", "known_error": "It wasn't checked against measurements. A measured Sommerfeld coefficient is larger than the bare one, by the electrons' coupling to vibrations and spins.", "at_the_fermi_level_per_ev_and_atom": 0.55}, "run_times": ["r²SCAN ground state and Kubo–Greenwood sums in our DFT code (100 atoms): 171 s on 16 vCPUs (AMD EPYC)."]}